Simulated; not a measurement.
{"title": "Electromigration barriers: the Al adatom on Al3Zr(110)", "crystal": {"formula": "Al3Zr", "structure": "D023", "space group": "I4/mmm (139)", "r²SCAN conventional cell's edges in Å, and its angles": [4.002, 4.002, 17.224, 90.0, 90.0, 90.0]}, "face": "An ideal cut, bare and relaxed, with no search for a reconstruction or segregation. It has Al outermost. Of this plane's 2 ideal cuts it's the lowest in r²SCAN, at the exact composition. Those cuts are all between whole layers. A face with only part of its top layer wasn't among them, and can be lower.", "method": "Plane-wave PAW DFT, in a periodic slab of 96 atoms, 9.9 Å thick, with its lowest layers held, about 15 Å of vacuum and a dipole correction, at the perfect crystal's lattice at 0 K, with no spin–orbit coupling or zero-point energy. The learned potential PET-MAD proposed the starting structures, and gives none of the values. Structures and vibrations are r²SCAN's, without spin, with 0.25 eV of Gaussian smearing and k-points about 0.26 Å⁻¹ apart. Energies are single points on an interpolated mesh that is twice as fine, extrapolated from 0.15 eV of smearing to none, each with a search for lower electronic and magnetic states at 0.37 Å⁻¹. PBEsol and RPBE take those structures, scaled to their own volumes of the crystal. The smooth cutoff's middle is 360 eV in r²SCAN and 360 eV in the others. The vibrations of the saddle of hop 2 were run separately, in 2 minutes on an H100, and aren't among its listed runs.", "lab_check": "This method missed its lab check. The main method differed from 11 measured barriers of a metal's own adatom, on faces of Al, Cu, Ir, Rh and W, by 22% on average (9 too high), and gave no value for 1 more. Our limit for passing is 20%. Vacancies, formation energies and compounds' faces are unchecked.", "our_tests": "In r²SCAN, on pure metals, larger slabs moved 47 defects' easiest barriers on average by 5% of their mean size (0.29 eV at most, and 8 by over 10%), their formation energies by 10% (0.22 eV, and 22), and 39 activation energies by 4% (0.28 eV, and 7). Denser k-points moved barriers and activation energies by under 1% on average, and δD's prefactor by up to twofold. Compounds' faces weren't tested so. A search can miss a lower form or route. ", "about": "As this defect travels it carries 1 Al atom with it. A migration barrier is the highest saddle of the lowest route found on which the defect advances without end, over the lowest form that has the same atoms, which needn't lie on that route. How much it carries depends on its number too, so the activation energy adds its formation energy, with atoms taken from or given to the bulk. That is an effective energy at 300 °C, with the chemical potentials that the bulk's single defects set at the exact composition. δD is its number per area in equilibrium, with its vibrations' entropy, times its diffusion coefficient and an atom's volume, on a terrace with no steps or thermal expansion. Neither δD nor the activation energy is given where it forms for under 0.15 eV in this slab, since a face with so cheap a defect wouldn't stay as it was cut. Rates are from classical harmonic transition-state theory, with the forms in equilibrium with each other, and are poor for barriers under about 0.15 eV. All methods use r²SCAN's vibrations of all the free atoms, in which any mode under 0.9 THz counts as that, but for a saddle's unstable one. Diffusion is that of a walk on the listed hops. A hop with no prefactor of its own takes that of r²SCAN's limiting one, and a form with no vibrations of its own takes the entropy of r²SCAN's lowest. The walk's count of parallel paths can be threefold off. The temperatures stand for a working chip, an accelerated test and the hottest step in making its wiring, at zero pressure. The current's force isn't calculated here. Lengths are in Å, volumes in Å³, charges in e and moments in μB. Bader charges are rough, and are left out where the program found their basins unstable.", "search": {"about": "The potential tried the extra atom's hops, alone and in exchange with a neighbour. The defect could have at most two further misplaced atoms or empty sites, within about 5 Å, and no deeper than 1.6 Å. It sought no saddle over 7 eV. r²SCAN screened the likely hops by single points, and refined the lowest routes by climbing-image elastic bands.", "on the potential": {"forms": 3, "elastic bands": 21}, "in r²SCAN": {"single points": 10, "relaxations": 2, "elastic bands": 5}}, "supercell": [[8.4887, -8.6122, 0.0], [8.4887, 8.6122, 0.0], [0.0, 0.0, 25.0]], "top layers of the clean face, in r²SCAN": {"Al": {"mean Bader charge": -0.2}, "Zr": {"mean Bader charge": 0.93}}, "forms, with energies over each method's lowest": [{"form": 1, "energy, eV": {"r²SCAN": 0.0, "PBEsol": 0.0, "RPBE": 0.0}, "in r²SCAN": {"parts": [{"part": "Al adatom", "height over the top": 1.0, "straight beneath": "Al, 2.6 down", "neighbours": {"Al": "1 at 2.58, 2 at 2.74, 2 at 2.84"}, "Bader charge": 0.01}], "structure": {"elements, in order": "Al36Zr12Al37Zr12", "positions": [[11.3183, -2.1616, 6.5], [5.6591, 2.1616, 6.5], [1.4148, 0.0, 7.9148], [4.2444, 0.0, 7.9148], [9.9035, -4.3061, 7.9148], [4.2444, 4.3061, 7.9148], [14.1478, -2.1616, 9.3296], [2.8296, 2.1616, 9.3296], [4.2444, 0.0, 10.7444], [1.4148, 0.0, 10.7444], [4.2444, 4.3061, 10.7444], [9.9035, -4.3061, 10.7444], [8.4887, 6.4505, 6.5], [11.3183, 2.1616, 6.5], [7.0739, 0.0, 7.9148], [9.9035, 0.0, 7.9148], [7.0739, 4.3061, 7.9148], [9.9035, 4.3061, 7.9148], [2.8296, -2.1616, 9.3296], [8.4887, 2.1616, 9.3296], [9.9035, 0.0, 10.7444], [7.0739, 0.0, 10.7444], [9.9035, 4.3061, 10.7444], [7.0739, 4.3061, 10.7444], [5.6591, -2.1616, 6.5], [8.4887, -6.4505, 6.5], [12.733, 0.0, 7.9148], [15.5626, 0.0, 7.9148], [4.2444, -4.3061, 7.9148], [7.0739, -4.3061, 7.9148], [8.4887, -2.1616, 9.3296], [14.1478, 2.1616, 9.3296], [15.5626, 0.0, 10.7444], [12.733, 0.0, 10.7444], [7.0739, -4.3061, 10.7444], [4.2444, -4.3061, 10.7444], [2.8296, 2.045, 6.5], [14.1478, -2.045, 6.5], [5.6591, 2.045, 9.3296], [11.3183, -2.045, 9.3296], [8.4887, 2.045, 6.5], [2.8296, -2.045, 6.5], [11.3183, 2.045, 9.3296], [8.4887, 6.5672, 9.3296], [14.1478, 2.045, 6.5], [8.4887, -2.045, 6.5], [8.4887, -6.5672, 9.3296], [5.6591, -2.045, 9.3296], [11.3181, -2.145, 12.1667], [5.6748, 2.1573, 12.1563], [1.4165, 0.0099, 13.6205], [4.2421, 0.0099, 13.6206], [9.8992, -4.3062, 13.5124], [4.2483, 4.3062, 13.5123], [14.1466, -2.0556, 15.3268], [2.829, 2.1713, 14.8598], [4.2281, 0.028, 16.4762], [1.4295, 0.0276, 16.4767], [4.2278, 4.3165, 16.2133], [9.9184, -4.2958, 16.2134], [8.4867, 6.4623, 12.1676], [11.3182, 2.1513, 12.1597], [7.0815, 0.0131, 13.6499], [9.8955, 0.0029, 13.6504], [7.0767, 4.3025, 13.5001], [9.9045, 4.314, 13.5013], [2.8291, -2.0421, 15.3141], [8.4862, 2.0792, 15.32], [9.8914, 0.0128, 16.4405], [7.0985, 0.002, 16.4511], [9.9096, 4.3193, 16.145], [7.0858, 4.325, 16.1415], [5.6608, -2.1498, 12.1677], [8.473, -6.455, 12.1566], [12.7403, 0.0028, 13.6504], [15.5543, 0.0129, 13.65], [4.2433, -4.2982, 13.5013], [7.071, -4.3097, 13.5001], [8.4888, -2.0554, 15.3267], [14.1495, 2.0786, 15.3202], [15.5366, 0.0013, 16.4518], [12.7437, 0.0124, 16.4402], [7.0609, -4.2874, 16.1414], [4.2371, -4.2931, 16.1449], [2.8287, 2.1723, 17.4404], [2.8295, 2.0173, 12.1213], [14.1447, -2.0155, 12.1976], [5.641, 2.0729, 14.9952], [11.3176, -2.0573, 14.9826], [8.4959, 2.0174, 12.1849], [2.8295, -2.0067, 12.1864], [11.3179, 2.0714, 14.973], [8.4919, 6.5784, 14.9911], [14.1404, 2.0173, 12.1849], [8.4915, -2.0156, 12.1975], [8.5059, -6.5398, 14.9956], [5.6551, -2.0338, 14.9913]]}}}], "hops, with energies likewise": [{"hop": 1, "from form": 1, "to form": 1, "moves": ["Al goes 5.66 Å"], "saddle, eV": {"r²SCAN": 0.85, "PBEsol": 0.8, "RPBE": 0.76}, "r²SCAN Vineyard prefactor from form 1, THz": 21.0}, {"hop": 2, "from form": 1, "to form": 1, "moves": ["Al goes 2.78 Å, from off the sites to Al's site", "Al goes 2.78 Å, from Al's site to off the sites"], "saddle, eV": {"r²SCAN": 1.16, "PBEsol": 0.98, "RPBE": 0.99}, "r²SCAN Vineyard prefactor from form 1, THz": 13.0}, {"hop": 3, "from form": 1, "to form": 1, "moves": ["Al goes 7.13 Å"], "saddle, eV": {"r²SCAN": 1.21, "PBEsol": 1.21, "RPBE": 1.0}}, {"hop": 4, "from form": 1, "to form": 1, "moves": ["Al goes 2.84 Å, from Al's site to off the sites", "Al goes 2.84 Å, from off the sites to Al's site"], "saddle, eV": {"r²SCAN": 1.34, "PBEsol": 1.13, "RPBE": 1.12}, "r²SCAN Vineyard prefactor from form 1, THz": 16.0}], "directions": {"along [-110]": {"the hops in one period of r²SCAN's route, each in some orientation and sense": [1], "limiting hop": {"r²SCAN": 1, "PBEsol": 1, "RPBE": 1}, "migration barrier, eV": {"r²SCAN": 0.85, "PBEsol": 0.8, "RPBE": 0.76, "spread": "0.09 eV, or 11% of their mean size"}, "activation energy, with its formation, eV": {"r²SCAN": 1.16, "PBEsol": 1.09, "RPBE": 1.05, "spread": "0.10 eV, or 9% of their mean size"}, "rates": {"r²SCAN unstable mode, i THz": 2.9, "r²SCAN Vineyard prefactor from form 1, in the fixed cell, THz": 21.0, "log10 of the passages over one such saddle each way, per second, over the number of defects in the lowest form": {"100 °C": {"r²SCAN": 1.9, "PBEsol": 2.5, "RPBE": 3.1, "spread": 1.2}, "300 °C": {"r²SCAN": 5.9, "PBEsol": 6.3, "RPBE": 6.6, "spread": 0.7}, "400 °C": {"r²SCAN": 7.0, "PBEsol": 7.3, "RPBE": 7.6, "spread": 0.6}}}, "log10 of the defect's own diffusion coefficient at 300 °C, in cm²/s": {"r²SCAN": -8.6, "PBEsol": -8.2, "RPBE": -7.8}, "log10 of δD, in cm³/s": {"100 °C": {"r²SCAN": -24.3, "PBEsol": -23.4, "RPBE": -22.9, "spread": 1.4}, "300 °C": {"r²SCAN": -18.8, "PBEsol": -18.3, "RPBE": -17.9, "spread": 0.9}, "400 °C": {"r²SCAN": -17.3, "PBEsol": -16.8, "RPBE": -16.6, "spread": 0.7}}, "limiting saddle, in r²SCAN": {"moving atoms": [{"element": "Al", "off the straight line": 0.24, "neighbours": {"Zr": "1 at 2.83", "Al": "2 at 2.89, 2 at 2.94"}, "Bader charge": -0.11, "moment": 0.47}], "structure": {"elements, in order": "Al36Zr12Al37Zr12", "positions": [[11.3183, -2.1616, 6.5], [5.6591, 2.1616, 6.5], [1.4148, 0.0, 7.9148], [4.2444, 0.0, 7.9148], [9.9035, -4.3061, 7.9148], [4.2444, 4.3061, 7.9148], [14.1478, -2.1616, 9.3296], [2.8296, 2.1616, 9.3296], [4.2444, 0.0, 10.7444], [1.4148, 0.0, 10.7444], [4.2444, 4.3061, 10.7444], [9.9035, -4.3061, 10.7444], [8.4887, 6.4505, 6.5], [11.3183, 2.1616, 6.5], [7.0739, 0.0, 7.9148], [9.9035, 0.0, 7.9148], [7.0739, 4.3061, 7.9148], [9.9035, 4.3061, 7.9148], [2.8296, -2.1616, 9.3296], [8.4887, 2.1616, 9.3296], [9.9035, 0.0, 10.7444], [7.0739, 0.0, 10.7444], [9.9035, 4.3061, 10.7444], [7.0739, 4.3061, 10.7444], [5.6591, -2.1616, 6.5], [8.4887, -6.4505, 6.5], [12.733, 0.0, 7.9148], [15.5626, 0.0, 7.9148], [4.2444, -4.3061, 7.9148], [7.0739, -4.3061, 7.9148], [8.4887, -2.1616, 9.3296], [14.1478, 2.1616, 9.3296], [15.5626, 0.0, 10.7444], [12.733, 0.0, 10.7444], [7.0739, -4.3061, 10.7444], [4.2444, -4.3061, 10.7444], [2.8296, 2.045, 6.5], [14.1478, -2.045, 6.5], [5.6591, 2.045, 9.3296], [11.3183, -2.045, 9.3296], [8.4887, 2.045, 6.5], [2.8296, -2.045, 6.5], [11.3183, 2.045, 9.3296], [8.4887, 6.5672, 9.3296], [14.1478, 2.045, 6.5], [8.4887, -2.045, 6.5], [8.4887, -6.5672, 9.3296], [5.6591, -2.045, 9.3296], [11.3196, -2.155, 12.1655], [5.6591, 2.1564, 12.1159], [1.421, -0.0062, 13.6407], [4.2225, -0.0175, 13.6526], [9.9012, -4.3037, 13.499], [4.2427, 4.3099, 13.4999], [14.1478, -2.0901, 15.338], [2.836, 2.072, 15.2388], [4.2516, 0.0019, 16.503], [1.4622, 0.0093, 16.4532], [4.221, 4.3081, 16.17], [9.9017, -4.3159, 16.1483], [8.4874, 6.4572, 12.1655], [11.3208, 2.1494, 12.161], [7.0958, -0.0175, 13.6526], [9.8973, -0.0062, 13.6407], [7.0756, 4.3099, 13.4999], [9.9058, 4.3085, 13.499], [2.8296, -2.0772, 15.3031], [8.4823, 2.0721, 15.2387], [9.856, 0.0093, 16.4531], [7.0669, 0.002, 16.5029], [9.9053, 4.2963, 16.1484], [7.0973, 4.3081, 16.1701], [5.6591, -2.1641, 12.1667], [8.4862, -6.4628, 12.161], [12.7397, -0.001, 13.65], [15.5561, -0.001, 13.65], [4.2426, -4.3092, 13.5011], [7.0757, -4.3092, 13.5012], [8.4887, -2.0772, 15.303], [14.1479, 2.0712, 15.3114], [15.5451, 0.0046, 16.4442], [12.7505, 0.0046, 16.4442], [7.074, -4.3072, 16.147], [4.2443, -4.3072, 16.1469], [5.6592, 2.2337, 17.6715], [2.8279, 2.0118, 12.1826], [14.1478, -2.0138, 12.1948], [5.6591, 2.0722, 14.8479], [11.314, -2.0567, 14.991], [8.4904, 2.0118, 12.1825], [2.8272, -2.0151, 12.1792], [11.3144, 2.0574, 14.9779], [8.4929, 6.5555, 14.991], [14.1478, 2.01, 12.187], [8.491, -2.0151, 12.1792], [8.4926, -6.5548, 14.978], [5.6591, -2.0464, 14.9926]]}}}, "across [-110]": {"the hops in one period of r²SCAN's route, each in some orientation and sense": [4, 3], "limiting hop": {"r²SCAN": 4, "PBEsol": 4, "RPBE": 4}, "migration barrier, eV": {"r²SCAN": 1.34, "PBEsol": 1.13, "RPBE": 1.12, "spread": "0.21 eV, or 18% of their mean size"}, "activation energy, with its formation, eV": {"r²SCAN": 1.64, "PBEsol": 1.43, "RPBE": 1.42, "spread": "0.22 eV, or 15% of their mean size"}, "rates": {"r²SCAN unstable mode, i THz": 2.3, "r²SCAN Vineyard prefactor from form 1, in the fixed cell, THz": 16.0, "log10 of the passages over one such saddle each way, per second, over the number of defects in the lowest form": {"100 °C": {"r²SCAN": -4.8, "PBEsol": -2.1, "RPBE": -2.0, "spread": 2.8}, "300 °C": {"r²SCAN": 1.5, "PBEsol": 3.2, "RPBE": 3.3, "spread": 1.8}, "400 °C": {"r²SCAN": 3.2, "PBEsol": 4.7, "RPBE": 4.8, "spread": 1.6}}}, "log10 of the defect's own diffusion coefficient at 300 °C, in cm²/s": {"r²SCAN": -12.7, "PBEsol": -10.9, "RPBE": -10.8}, "log10 of δD, in cm³/s": {"100 °C": {"r²SCAN": -30.6, "PBEsol": -27.7, "RPBE": -27.6, "spread": 3.0}, "300 °C": {"r²SCAN": -22.9, "PBEsol": -21.0, "RPBE": -20.9, "spread": 2.0}, "400 °C": {"r²SCAN": -20.7, "PBEsol": -19.2, "RPBE": -19.1, "spread": 1.6}}, "limiting saddle, in r²SCAN": {"moving atoms": [{"element": "Al", "off the straight line": 1.06, "neighbours": {"Al": "1 at 2.49, 1 at 2.79, 1 at 2.83, 1 at 3.16", "Zr": "1 at 2.68"}}, {"element": "Al", "off the straight line": 1.06, "neighbours": {"Al": "1 at 2.49, 1 at 2.79, 1 at 2.83, 1 at 3.16", "Zr": "1 at 2.68"}}], "structure": {"elements, in order": "Al36Zr12Al37Zr12", "positions": [[11.3183, -2.1616, 6.5], [5.6591, 2.1616, 6.5], [1.4148, 0.0, 7.9148], [4.2444, 0.0, 7.9148], [9.9035, -4.3061, 7.9148], [4.2444, 4.3061, 7.9148], [14.1478, -2.1616, 9.3296], [2.8296, 2.1616, 9.3296], [4.2444, 0.0, 10.7444], [1.4148, 0.0, 10.7444], [4.2444, 4.3061, 10.7444], [9.9035, -4.3061, 10.7444], [8.4887, 6.4505, 6.5], [11.3183, 2.1616, 6.5], [7.0739, 0.0, 7.9148], [9.9035, 0.0, 7.9148], [7.0739, 4.3061, 7.9148], [9.9035, 4.3061, 7.9148], [2.8296, -2.1616, 9.3296], [8.4887, 2.1616, 9.3296], [9.9035, 0.0, 10.7444], [7.0739, 0.0, 10.7444], [9.9035, 4.3061, 10.7444], [7.0739, 4.3061, 10.7444], [5.6591, -2.1616, 6.5], [8.4887, -6.4505, 6.5], [12.733, 0.0, 7.9148], [15.5626, 0.0, 7.9148], [4.2444, -4.3061, 7.9148], [7.0739, -4.3061, 7.9148], [8.4887, -2.1616, 9.3296], [14.1478, 2.1616, 9.3296], [15.5626, 0.0, 10.7444], [12.733, 0.0, 10.7444], [7.0739, -4.3061, 10.7444], [4.2444, -4.3061, 10.7444], [2.8296, 2.045, 6.5], [14.1478, -2.045, 6.5], [5.6591, 2.045, 9.3296], [11.3183, -2.045, 9.3296], [8.4887, 2.045, 6.5], [2.8296, -2.045, 6.5], [11.3183, 2.045, 9.3296], [8.4887, 6.5672, 9.3296], [14.1478, 2.045, 6.5], [8.4887, -2.045, 6.5], [8.4887, -6.5672, 9.3296], [5.6591, -2.045, 9.3296], [11.3192, -2.1685, 12.134], [5.654, 2.1508, 12.1649], [1.4411, -0.0194, 13.6453], [4.2415, -0.0007, 13.6489], [9.9035, -4.3061, 13.7181], [4.2391, 4.3213, 13.4847], [14.1692, -2.0726, 15.2499], [2.8274, 2.1129, 15.2013], [4.2056, 0.0136, 16.4561], [1.4417, 0.041, 16.4814], [4.2026, 4.344, 16.1213], [10.2893, -3.1213, 17.0772], [8.4914, 6.4505, 12.1618], [11.3156, 2.1618, 12.1618], [7.0767, 0.0007, 13.6489], [9.8772, 0.0194, 13.6453], [7.073, 4.3004, 13.5], [9.9035, 4.3061, 13.4987], [2.8413, -2.0727, 15.3173], [8.477, 2.0728, 15.3173], [9.8766, -0.0409, 16.4815], [7.1127, -0.0135, 16.4559], [9.9035, 4.3061, 16.1466], [7.0697, 4.3209, 16.1435], [5.6642, -2.1507, 12.1649], [8.4878, -6.4436, 12.134], [12.7513, 0.0303, 13.6052], [15.5444, -0.0303, 13.6053], [4.2454, -4.3003, 13.5], [7.0792, -4.3213, 13.4848], [8.491, -2.1129, 15.2013], [14.1264, 2.0728, 15.25], [15.52, -0.0249, 16.4154], [12.7757, 0.0249, 16.4154], [7.1158, -4.3439, 16.1213], [4.2486, -4.3209, 16.1435], [1.029, 3.1214, 17.0773], [2.821, 2.0231, 12.1898], [14.1459, -2.0206, 12.1637], [5.6519, 2.0713, 14.9891], [11.3729, -1.9818, 14.9018], [8.4822, 2.0143, 12.1824], [2.836, -2.0143, 12.1824], [11.3088, 2.0424, 14.9871], [8.4981, 6.5698, 14.9871], [14.1498, 2.0206, 12.1637], [8.4973, -2.023, 12.1898], [8.4341, -6.6304, 14.9019], [5.6664, -2.0713, 14.9891]]}}}}, "for reference, copper's adatom on (111), calculated alike": {"migration barrier, eV": {"r²SCAN": 0.05, "PBEsol": 0.05, "RPBE": 0.05}, "activation energy, with its formation, eV": {"r²SCAN": 0.94, "PBEsol": 0.99, "RPBE": 0.75}}, "doubts": ["Some of these results are doubtful; see the notes after them."], "notes_on_the_results": {"doubts": ["The search found other magnetic states, lower by up to 0.05 eV in r²SCAN. Their energies are used, but their structures weren't relaxed again. r²SCAN tends to overstate metals' magnetism."]}, "run_times": ["r²SCAN relaxation of the crystal, and its stresses in each functional, in the DFT code (8 atoms): 140 s on 16 vCPUs (AMD EPYC).", "r²SCAN relaxation of the clean face in the DFT code (32 atoms): 25 s on 16 vCPUs (Intel Xeon).", "r²SCAN relaxation, 3 runs (96 to 97 atoms): 9 to 16 s each on one H100.", "r²SCAN single point, with a search for lower electronic states, in the DFT code (96 atoms): 277 s on 16 vCPUs (Intel Xeon 6975P-C).", "PBEsol single point, with a search for lower electronic states, in the DFT code, 6 runs (96 to 97 atoms): 16 to 18 s each on one H100.", "RPBE single point, with a search for lower electronic states, in the DFT code, 6 runs (96 to 97 atoms): 14 to 23 s each on one H100.", "r²SCAN vibrations in the DFT code (96 atoms): 29 s on one H100.", "search for forms and paths on a learned potential, 2 runs (97 atoms): 363 to 377 s each on 16 vCPUs (AMD EPYC).", "r²SCAN single points on proposed structures in the DFT code, 2 runs (97 atoms): 17 to 20 s each on one H100.", "r²SCAN climbing-image elastic band in the DFT code, 4 runs (97 atoms): 21 to 35 s each on one H100.", "r²SCAN climbing-image elastic band in the DFT code (97 atoms): 895 s on 16 vCPUs (AMD EPYC 9755).", "r²SCAN single point, with a search for lower electronic states, in the DFT code, 5 runs (97 atoms): 18 to 38 s each on one H100.", "r²SCAN vibrations, for some of the atoms, in the DFT code, 6 runs (97 atoms): 62 to 88 s each on one H100."]}